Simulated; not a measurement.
{"formula": "GdAgSe2", "space_group": "I4_1md", "property": "lattice thermal conductivity", "of": {"temperature_K": 300}, "method": {"name": "harmonic phonons by finite displacements in r²SCAN+rVV10", "program": "Our DFT code for the forces and phonopy 4.13 for the interpolation, with our own scripts for the force constants and sums", "known_error": "In our tests of r²SCAN, 11 of 136 crystals with a measured structure had an imaginary mode, and in 7 crystals whose lowest mode was at 20i to 73i cm⁻¹, VASP's lay within 9 cm⁻¹ of it."}, "notes": ["Its magnetic state has less symmetry than its space group, as has any distortion that comes with it, which can split modes, and where it makes two kinds of one named point, the softer is listed.", "Wavevectors q are in the reciprocal axes of the conventional cell.", "The remaining notes are on the crystal's structure and ground state.", "r²SCAN+rVV10 can choose the wrong magnetic order, or give one to a crystal that really has none."], "caution": "The crystal's structure or ground state is in some doubt; see the notes after the results.", "values": {"conductivity_W_per_m_K": null}, "structure": {"cell": {"a": 5.7, "c": 12.107}, "sites": [["Ag", "4a", 0, 0, 0], ["Gd", "4a", 0, 0, 0.4749], ["Se", "4a", 0, 0, 0.2359], ["Se", "4a", 0, 0, 0.712]], "relaxed_in": "r²SCAN+rVV10", "starting_structure": "a calculated one from the Materials Project"}, "ground_state": {"method": "r²SCAN+rVV10", "program": "our DFT code", "energy_above_hull_meV_per_atom": 38, "magnetic_order": "antiferromagnetic"}, "notes_on_the_results": {"notes": ["No conductivity was calculated, since the Boltzmann equation needs every phonon to be real.", "There are imaginary modes at 4 of the 6 wavevectors that were calculated. The lowest calculated mode is 44i cm⁻¹ at q = (1/2, 1/2, 0). It has 96% of its kinetic energy on Se, and moves the atoms mostly perpendicular to c. Se moves furthest. So the crystal would distort at 0 K, unless zero-point motion prevents it. Heat can make such a structure stable, which harmonic phonons can't show.", "The remaining notes are on the crystal's structure and ground state.", "The crystal lies 38 meV per atom above another structure of this formula, one from Alexandria in space group P-42_1m.", "At its size, the gap in r²SCAN+rVV10 is typically 20 to 40% too narrow, by our tests, and can be under half the real one."]}, "run_times": {"this_property": ["Our DFT code, r²SCAN+rVV10 single point, 111 runs (spin-polarised): from 30 s (16 atoms, 128 k-points) to 2.2 min (32 atoms, 64 k-points) on 16 vCPUs (AMD EPYC), summing to 2.5 h.", "Our DFT code, PBEsol single point (16 atoms, 36 k-points, spin-polarised): 23 s on 4 vCPUs (AMD EPYC).", "Our DFT code, PBEsol single point, 2 runs (16 atoms, spin-polarised): 31 s (90 k-points) and 36 s (128 k-points) on 16 vCPUs (AMD EPYC).", "Our DFT code, PBEsol relaxation (16 atoms, 48 k-points, spin-polarised, 6 steps): 38 s on 16 vCPUs (AMD EPYC).", "Our DFT code, PBEsol single point with band energies, 2 runs (16 atoms, 90 k-points, spin-polarised): 30 s (bands at 5 k-points) and 75 s (bands at 120 k-points) on 16 vCPUs (AMD EPYC).", "Our DFT code, PBEsol DFPT permittivity and Born charges with their ground state (16 atoms, 90 k-points, further k-points of its own for the field's response, spin-polarised): 9.8 min on 16 vCPUs (AMD EPYC).", "phonopy, phonon spectrum and thermal properties from given force constants (8 atoms): 2 s on 4 vCPUs (AMD EPYC).", "phonopy, phonon density of states from given force constants (8 atoms): 1 s on 4 vCPUs (AMD EPYC).", "Together these used 43 vCPU-hours."]}}